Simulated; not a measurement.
{"formula": "ZrSi", "space_group": "Pnma", "property": "relaxed structure and ground state", "method": {"name": "SCAN", "program": "VASP 6.6.1", "in_general": "The crystal is relaxed with density functional theory in VASP, a plane-wave PAW code, using SCAN, a meta-GGA functional, with spin. DFT starts from a learned potential's guess (PET-MAD or PET-OMat) where that lies near the starting structure, and from the starting structure too where the guess goes far. A few collinear magnetic orders are tried wherever a moment survives, and the relaxation keeps the starting symmetry unless such an order lowers it. All this is at 0 K, for perfectly ordered crystals, without zero-point energy, spin–orbit coupling, a Hubbard U or long-range dispersion forces. VASP gives the energies, forces and stresses, and our own optimiser moves the atoms and the cell, with the stress corrected for the finite cutoff."}, "structure": {"cell": {"a": 7.02, "b": 3.78, "c": 5.319}, "sites": [["Zr", "4c", 0.1753, 0.25, 0.1244], ["Si", "4c", 0.0431, 0.25, 0.6371]], "relaxed_in": "SCAN", "starting_structure": "a calculated one from the Materials Project", "before_relaxation": {"space_group": "Pnma", "cell": {"a": 7.007, "b": 3.793, "c": 5.317}, "sites": [["Zr", "4c", 0.1752, 0.25, 0.1246], ["Si", "4c", 0.0427, 0.25, 0.6369]]}}, "values": {"volume_Å3_per_atom": 17.65, "density_g_per_cm3": 5.61, "formation_energy_eV_per_atom": -0.968, "band_gap_eV": 0.0, "magnetic_order": "none"}, "notes_on_the_results": {"notes": ["Relaxed ZrSi: space group Pnma, 8 atoms in the primitive cell, 17.65 Å³ per atom, 5.61 g/cm³", "Neighbours: Zr has 7 Si at 2.74 to 2.93 Å and 6 Zr (2 at 3.37 and 4 at 3.43 Å). Si has 2 Si at 2.46 Å (100° apart) and 7 Zr at 2.74 to 2.93 Å.", "Formation energy: −0.968 eV per atom, from ω-Zr (space group P6/mmm; SCAN puts this form 15 meV per atom lower than hcp Zr) and Si (space group Fd-3m).", "Magnetism: no moments. No lower state came from starting with parallel spins.", "Band gap (SCAN): none, as the valence and conduction bands overlap, by at least 0.65 eV. The density of states at the Fermi level, averaged over about 0.1 eV, is 0.23 per eV per atom."]}, "run_times": {"this_calculation": ["VASP, SCAN single point, 4 runs (8 atoms): from 2.2 min (168 k-points, light settings) to 45 min (168 k-points, spin-polarised, light settings) on 4 vCPUs (AMD EPYC), summing to 73 min.", "The learned potential PET-OMat, finite-difference Hessian to precondition DFT's relaxation, 2 runs (8 atoms): 10 to 11 s each on 4 vCPUs (AMD EPYC).", "VASP, SCAN relaxation, 2 runs (8 atoms, 4 steps): 2.8 min (144 k-points) and 3.7 min (320 k-points) on 16 vCPUs.", "VASP, SCAN single point with band energies (8 atoms, 320 k-points, bands at 693 k-points): 13 min on 16 vCPUs (AMD EPYC).", "Together these used 10 vCPU-hours."]}}